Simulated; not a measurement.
{"formula": "CoSi", "space_group": "P2_13", "property": "core-level shift in X-ray photoemission", "of": {"line": "Co 2p", "reference": "CoTe₂, in space group 164"}, "method": {"name": "r²SCAN without spin–orbit coupling, with a core electron lifted to the Fermi level on one atom in a supercell of 64 atoms, and the valence electrons relaxed (ΔSCF). Our own script subtracts the reference crystal's result", "program": "VASP 6.6.1", "known_error": "In our tests on 43 lines of metals it missed the measured shifts by 0.3 eV on average, and Pd's and Pt's in intermetallics were about 0.6 too high."}, "notes": ["A positive shift is a higher binding energy than the reference's. The initial-state part is from the level's depth in the ground state, and the screening part is positive where the hole is screened less well than in the reference. Satellites, vibrations and surfaces are left out.", "The level's depth is from the crystal's own cell, and the screening part from two runs of the supercell with the same settings, with the hole and without. There the hole's atom is a species of its own, and the others may have softer PAW files.", "The reference was calculated at its structure as relaxed in r²SCAN+rVV10."], "caution": "The crystal's structure or ground state is in some doubt; see the notes after the results.", "values": {"binding_energy_from_the_fermi_level_eV": 778.45, "binding_energy_shift_eV": 0.39, "initial_state_part_eV": 0.39, "screening_part_eV": 0.0, "counted_from": "the Fermi level", "reference_counted_from": "the Fermi level"}, "structure": {"cell": {"a": 4.383}, "sites": [["Co", "4a", 0.1043, 0.1043, 0.1043], ["Si", "4a", 0.4064, 0.4064, 0.4064]], "relaxed_in": "r²SCAN", "starting_structure": "a measured one from the Crystallography Open Database"}, "ground_state": {"method": "r²SCAN", "program": "our DFT code", "energy_above_hull_meV_per_atom": 0, "magnetic_order": "none"}, "notes_on_the_results": {"notes": ["The remaining notes are on the crystal's structure and ground state.", "Learned potentials relaxed some other structures of this formula and put them higher, and DFT didn't calculate them, so one may still be lower."]}, "run_times": {"this_property": ["VASP, r²SCAN ground state with its core levels, 2 runs: 41 s (8 atoms, 1,024 k-points) and 1.9 min (3 atoms, 3,600 k-points) on 16 vCPUs.", "VASP, r²SCAN ΔSCF core-level binding energy from a ground state and a core-hole run, 2 runs: 16 min (64 atoms, 32 k-points) and 18 min (54 atoms, 25 k-points) on 16 vCPUs (AMD EPYC).", "Together these used 9.8 vCPU-hours.", "Its runs, timed or not, include those on its reference."]}}